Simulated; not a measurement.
{"formula": "HfZr3O8", "space_group": "P1", "property": "point defect", "of": {"defect": "Nb on Zr's site", "site": ["Zr", "1a", 0.534, 0.9992, 0.501]}, "method": {"name": "HSE06 supercell at one k-point, with the atoms relaxed from where r²SCAN left them after a search in PBEsol, and corrected for its size, with r²SCAN's changes of energy in a larger supercell of 192 atoms", "program": "VASP 6.6.1, with our DFT code for the band gap and the permittivities, and pydefect 0.10.1 for the correction", "known_error": "Twenty donors' levels were 0.13 eV from measured ones on average, but the eight deeper than 0.1 eV were 0.3 off and the worst 1.2; those tests had no larger supercell and no relaxation in the hybrid."}, "notes": ["Where Nb has a partly filled d or f shell, its levels are less sure, since its starting structures and spins are r²SCAN's, and a hybrid too can misplace such a shell.", "Each charge's spin was chosen in PBEsol, at a k-point that splits degenerate levels, so a higher one may be the true one. Only the nearest neighbours are listed, so longer bonds may be left out. An element's sites are numbered in the order in which the structure lists them.", "The remaining notes are on the crystal's structure and ground state.", "The gap in r²SCAN is typically 20 to 30% too narrow, by our tests."], "caution": "Some of these results are doubtful; see the notes after them.", "values": {"host_band_gap_eV": 5.56, "stable_charges": [1, 0, -1], "transition_levels": [{"charges": "+1/0", "above_valence_band_eV": 3.68, "below_conduction_band_eV": 1.88}, {"charges": "0/-1", "above_valence_band_eV": 4.23, "below_conduction_band_eV": 1.32}], "capture_of_a_carrier": {"charge_before": 0, "captures": "hole", "zero_phonon_line_eV": 3.68, "relaxation_energy_eV": 0.99, "mean_phonon_energy_meV": 76, "huang_rhys_factor": 13.1, "classical_barrier_to_nonradiative_capture_eV": 1.82, "emission_peak_if_radiative_eV": 2.69, "emission_width_at_300_K_eV": 0.68}}, "structure": {"cell": {"a": 5.062, "b": 5.088, "c": 5.276, "alpha": 89.92, "beta": 89.98, "gamma": 89.85}, "sites": [["Hf", "1a", 0, 0, 0], ["Zr", "1a", 0.0015, 0.4996, 0.5627], ["Zr", "1a", 0.534, 0.9992, 0.501], ["Zr", "1a", 0.5339, 0.4999, 0.0624], ["O", "1a", 0.1996, 0.8585, 0.6688], ["O", "1a", 0.2, 0.3551, 0.8999], ["O", "1a", 0.3337, 0.8597, 0.1672], ["O", "1a", 0.3392, 0.361, 0.4006], ["O", "1a", 0.732, 0.7508, 0.8025], ["O", "1a", 0.7329, 0.2495, 0.7626], ["O", "1a", 0.8059, 0.7519, 0.3005], ["O", "1a", 0.807, 0.2502, 0.261]], "relaxed_in": "r²SCAN", "starting_structure": "an ordered model of a disordered alloy, made by putting other elements into a structure from the Materials Project or the Crystallography Open Database and relaxing it with the learned potential PET-OMat"}, "ground_state": {"method": "r²SCAN", "program": "our DFT code", "energy_above_hull_meV_per_atom": 18, "magnetic_order": "none"}, "notes_on_the_results": {"notes": ["Charges from +1 to −1 were calculated, in a supercell of 96 atoms whose images lie 10.6 Å apart. There, at one mean-value k-point, away from Γ, VASP relaxed 55 defect structures with PBEsol, and then, with r²SCAN, the best at each charge that the defect held. A relaxation stops, often at its first step in the second functional, once it is predicted to gain under 4 meV more in the first or 8 meV in the second, and that gain is counted. One that runs out of steps may have up to 50 meV left. The size correction (after Kumagai and Oba) uses a static permittivity of 21 to 27 by axis. Each of three sites of Zr had its own search through the charges. The numbers here are for the site Zr2, on which the defect costs least in r²SCAN, to within 0.05 eV, at a charge of 0.", "VASP then relaxed the perfect cell and three of the defect's structures in HSE06, on the same lattice. The perfect cell's atoms moved by up to 0.02 Å, which gained 0.04 eV, and the defect's structures were given the same moves beforehand. The valence-band top is the perfect cell's highest level, moved by r²SCAN's step from its k-point to the true top. The gap of 5.56 eV is HSE06's by our DFT code on r²SCAN's structure, plus the 0.02 eV by which relaxing widened it at the cell's k-point. These values leave out spin–orbit coupling, which hardly changes the ground state's gap.", "With r²SCAN, VASP also relaxed the states that are stable or nearly so in a larger supercell, of 192 atoms whose images lie 14.3 Å apart, and corrected them likewise. That changed their energies by 0.00 eV at +1, 0.00 eV at 0 and +0.01 eV at −1. HSE06 wasn't run in that cell, and its energies at those charges are given the same changes.", "As the Fermi level rises through the gap, the defect's charge goes from +1 to 0, then −1. (+1/0) lies 3.68 eV above the valence-band top and 1.88 eV below the conduction-band bottom. (0/−1) lies 4.23 eV above the valence-band top and 1.32 eV below the conduction-band bottom.", "Counting from the valence-band top, the study from r²SCAN's energies, in HSE06's gap of 5.54 eV on r²SCAN's structure, has (+1/0) at 3.80 eV; (0/−1) at 4.23 eV.", "At a charge of +1, it has 7 O at 1.92 to 2.24 Å, where Zr had 7 O at 2.04 to 2.28 Å. At a charge of 0, with one unpaired electron and 92% of the atoms' spin on one Nb, it has 7 O at 2.05 to 2.28 Å, where Zr had 7 O at 2.04 to 2.28 Å. At a charge of −1, with two unpaired electrons and 91% of the atoms' spin on one Nb, it has 7 O at 2.14 to 2.34 Å, where Zr had 7 O at 2.04 to 2.28 Å.", "The defect's own relaxation in HSE06 gained 0.01 eV at +1, 0.01 eV at 0 and 0.01 eV at −1.", "At a charge of 0 the defect can capture a hole from the valence-band top, which frees 3.68 eV. The atoms then move, by 1.6 amu^½ Å in mass-weighted distance, and give 0.99 eV to phonons, so the emission peaks at 2.69 eV. Of that relaxation, 0.33 eV is the correction for the cell's size, mostly for the ions' polarisation beyond it. The motion and its forces are only those within the cell. By the forces that set off that motion, the phonons' mean energy is 76 meV, and so the Huang–Rhys factor is 13. That makes the band 0.64 eV wide at half its height in the cold, and 0.68 eV at 300 K. The two states' parabolas cross 1.8 eV up, which is the classical barrier to capture without light. Any error in HSE06's gap passes into these energies. Stiff modes rule the phonons' mean energy, so the Huang–Rhys factor is a lower bound. In our one test, HSE06 put the emission of C in GaN 0.6 eV too low.", "The levels on the other sites are only for information, and are from r²SCAN's energies in the first supercell, counted from HSE06's valence-band top. On Zr3 it costs as much in mid-gap, and has (+1/0) at 3.82 eV; (0/−1) at 4.21 eV. On Zr1 it costs 0.01 eV more in mid-gap, and has (+1/0) at 3.80 eV; (0/−1) at 4.21 eV.", "HSE06 often makes so wide a gap too narrow, by a few tenths of an eV or, in the widest, by over 2 eV, so levels may lie further from one edge or both than is given, and one just inside the true gap may be missed."]}, "run_times": {"this_property": ["Our DFT code, r²SCAN single point (12 atoms, 72 k-points): 7 s on 4 vCPUs (AMD EPYC 9R45).", "Our DFT code, HSE06 single point with band energies (12 atoms, 36 k-points, bands at 8 k-points): 76 s on 16 vCPUs (AMD EPYC).", "Our DFT code, r²SCAN single point with band energies (12 atoms, 128 k-points, bands at 4 k-points): 14 s on 4 vCPUs (Intel Xeon 6975P-C).", "Our DFT code, r²SCAN DFPT Γ-point phonons, permittivity and Born charges with their ground state (12 atoms, 72 k-points, further k-points of its own for the field's response): 3.4 min on 4 vCPUs (Intel Xeon Platinum 8259CL).", "pydefect, finite-size charge corrections, 61 runs: 1 to 4 s each on 4 vCPUs, summing to 2.3 min.", "Its runs, timed or not, include those on the perfect crystal, and the semilocal search for the defect's structures."]}}